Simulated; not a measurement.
{"formula": "Bi2O3", "space_group": "P2_1/c", "property": "point defect", "of": {"defect": "Cl on O's site", "site": ["O", "4e", 0.0712, 0.1324, 0.825]}, "method": {"name": "r²SCAN supercell at one k-point, searched from several starting structures in PBEsol, corrected for its size, and set against HSE06's band edges", "program": "VASP 6.6.1, with our DFT code for the band edges and the permittivity, and pydefect 0.10.1 for the correction"}, "notes": ["The band edges are HSE06's, by our DFT code, 3.3 eV apart. Aligned by the mean electrostatic potential, HSE06's valence-band top lies 0.45 eV below r²SCAN's, and its conduction-band bottom 0.18 eV above r²SCAN's, whose gap is 2.71 eV with the supercell's settings. These values leave out spin–orbit coupling, which narrows the ground state's gap by 0.24 eV. Unless it is said below, a deep level stays put while those edges move, so its depth changes by that edge's shift.", "Only the nearest neighbours are listed, so longer bonds may be left out.", "The remaining notes are on the crystal's structure and ground state.", "With spin–orbit coupling a gap in r²SCAN is usually too narrow, so it needn't be nearer the real one than the gap without."], "caution": "Some of these results are doubtful; see the notes after them.", "values": {"stable_charges": null, "transition_levels": null, "formation_energy_with_fermi_level_at_valence_band_top_eV": null, "formation_energy_with_fermi_level_in_mid_gap_eV": null}, "structure": {"cell": {"a": 9.309, "b": 7.342, "c": 10.114, "beta": 102.54}, "sites": [["Bi", "4e", 0.073, 0.1275, 0.1643], ["Bi", "4e", 0.2103, 0.5943, 0.0732], ["Bi", "4e", 0.2909, 0.1152, 0.9335], ["Bi", "4e", 0.4149, 0.5958, 0.8189], ["O", "4e", 0.0712, 0.1324, 0.825], ["O", "4e", 0.2163, 0.5614, 0.5748], ["O", "4e", 0.2217, 0.0466, 0.3434], ["O", "4e", 0.2683, 0.1966, 0.6136], ["O", "4e", 0.3068, 0.6419, 0.2838], ["O", "4e", 0.4187, 0.6481, 0.0304]], "relaxed_in": "r²SCAN", "starting_structure": "a calculated one from the Materials Project"}, "ground_state": {"method": "r²SCAN", "program": "our DFT code", "energy_above_hull_meV_per_atom": 10, "magnetic_order": "none"}, "notes_on_the_results": {"notes": ["Charges from +1 to −1 were calculated, in a supercell of 80 atoms whose images lie 11.9 Å apart. There, at one mean-value k-point, away from Γ, VASP relaxed 13 defect structures with PBEsol, and then, with r²SCAN, the best at each charge that the defect held. A relaxation stops, often at its first step in the second functional, once it is predicted to gain under 4 meV more in the first or 8 meV in the second, and that gain is counted. One that runs out of steps may have up to 50 meV left. The size correction (after Kumagai and Oba) uses a static permittivity of 22 to 86 by axis. Of three sites it is on the one that is lowest at a charge of +1, by 0.15 and 0.25 eV in PBEsol. Its other charges were started only there, and on another site its levels may differ. Of the six sites that O has, only three were calculated.", "The defect's levels aren't settled, since at a charge of −1 the whole cell rearranged. Started from the same rearrangement, the perfect supercell gains nothing that matters in PBEsol, so the rearrangement is the defect's own, and reaches too far for this cell.", "The study goes on without counting those runs of the defect, so none of the numbers below is settled. As the Fermi level rises through the gap, the defect's charge goes from +1 to 0, then −1. (+1/0) lies 2.43 eV above the valence-band top and 0.90 eV below the conduction-band bottom. (0/−1) lies 2.73 eV above the valence-band top and 0.61 eV below the conduction-band bottom. A missing state could only deepen the donor level.", "At a charge of +1, it has 3 Bi at 2.66 to 2.81 Å and 3 O at 2.84 to 3.17 Å, where O had 3 Bi at 2.10 to 2.40 Å and 3 O at 2.73 to 3.10 Å, and lies 0.4 Å off the site. At a charge of 0, with one unpaired electron and 63% of the atoms' spin on one Bi, it has 5 Bi at 2.75 to 3.20 Å and 4 O at 2.97 to 3.35 Å, where O had 3 Bi at 2.10 to 2.40 Å and 4 O at 2.73 to 3.17 Å, and lies 0.5 Å off the site. At a charge of −1, it has 5 Bi at 2.74 to 3.22 Å and 4 O at 2.99 to 3.29 Å, where O had 3 Bi at 2.10 to 2.40 Å and 4 O at 2.73 to 3.17 Å, and lies 0.5 Å off the site.", "Formation energy, not settled: 1.35 eV with the Fermi level in mid-gap (−0.32 eV at the valence-band top and 1.51 eV at the conduction-band bottom), under the conditions of growth that favour the defect most, with chemical potentials, counted from the elements at 0 K, of −2.32 eV for Cl and −2.12 eV for O, in equilibrium with elemental Bi and solid Bi₂₄O₃₁Cl₁₀ from the Materials Project. Where the energy is below zero, the defect would form until it had moved the Fermi level.", "At a charge of 0 the defect can capture a hole from the valence-band top, which frees 2.43 eV. Its luminescence isn't settled, since its levels aren't, so these numbers are only for information. The atoms then move, by 8.9 amu^½ Å in mass-weighted distance, and give 0.83 eV to phonons, so the emission peaks at 1.61 eV. Of that relaxation, 0.21 eV is the correction for the cell's size, mostly for the ions' polarisation beyond it. The motion and its forces are only those within the cell. By the forces that set off that motion, the phonons' mean energy is 34 meV, and so the Huang–Rhys factor is 24. That makes the band 0.40 eV wide at half its height in the cold, and 0.52 eV at 300 K. The two states' parabolas cross 0.78 eV up, which is the classical barrier to capture without light. Any error in HSE06's gap passes into these energies.", "At a charge of −1 at least one starting structure didn't settle, or rearranged the whole cell, and is left out.", "These further numbers aren't settled. Another state at a charge of −1 isn't counted, since the whole cell rearranged. If it is counted, then by r²SCAN's own states, at +1, 0 and −1, (0/−1) lies 0.89 eV below the conduction-band bottom.", "The remaining notes are on the crystal's structure and ground state.", "The crystal lies 10 meV per atom above another structure of this formula, a measured one (COD 1526458) in space group P2_1/c too but with its atoms arranged differently.", "The ground state's band edges weren't searched for again with spin–orbit coupling, so its gap with that may be too wide.", "Without spin–orbit coupling, a wide gap in r²SCAN of an oxide of Bi is typically within about 10% of the measured edge of absorption."], "on_the_method": {"known_error": "Twenty donors' levels were 0.15 eV from measured ones on average, but the seven deeper than 0.1 eV were 0.4 off and the worst 1.4; formation energies were 0.5 eV off for Schottky and Frenkel pairs, nearly all in halides, and a like calculation of neutral oxygen vacancies was 0.8 eV off."}}, "run_times": {"this_property": ["Our DFT code, r²SCAN single point, 2 runs (40 atoms): 8 s (18 k-points) and 15 s (60 k-points) on 16 vCPUs (AMD EPYC).", "Our DFT code, HSE06 single point with band energies (40 atoms, 18 k-points, bands at 3 k-points): 5.5 min on 32 vCPUs (AMD EPYC).", "Our DFT code, r²SCAN single point with band energies (40 atoms, 36 k-points, bands at 4 k-points): 13 s on 16 vCPUs (AMD EPYC).", "Our DFT code, r²SCAN DFPT Γ-point phonons, permittivity and Born charges with their ground state (40 atoms, 24 k-points, further k-points of its own for the field's response): 4.1 min on 16 vCPUs (AMD EPYC).", "Our DFT code, r²SCAN DFPT Γ-point phonons with their ground state (40 atoms, 90 k-points): 15 min on 16 vCPUs (AMD EPYC).", "pydefect, finite-size charge corrections, 15 runs: 2 to 3 s each on 4 vCPUs (AMD EPYC), summing to 38 s.", "Its runs, timed or not, include those on the perfect crystal, and any on an element, but not those behind its hull of competing phases."]}}